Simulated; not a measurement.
{"formula": "Ca2RhIr3Ge4", "space_group": "P-4m2", "property": "orbital make-up of the electronic states", "method": {"name": "r²SCAN, with Löwdin's projections of the states", "program": "our DFT code", "known_error": "In our tests on 61 crystals, our DFT code and VASP agreed within 0.05 eV on a centre and 1 point on a share nine times in ten, but another choice of orbitals often changes a share by 10 to 60% of itself, and typically moves a centre by 0.1 eV, or by 0.3 for an early metal's d and 0.7 for a metal's p."}, "notes": ["Our DFT code projects the states on free atoms' orbitals, made orthogonal by Löwdin's method, and our own script averages over energy, so counts and shares are approximate.", "A shell's centre is the mean energy of the middle 80% of its filled states, over all its element's atoms, and its marks are the means around their 10% and 90% points. Its count includes its share of the bonds, so a formally empty shell has one too.", "Energies are from the Fermi level, and states are counted down to −12 eV, or −17 for Ge 4s and Ge 4p. A shell may have gaps between its marks, so its centre is a mean and needn't be a level. Weight in a distant band can pull a mark far out, and the centre too.", "Densities of states are of both spins, and are converged to about 5%, except beside narrow peaks and in dips. Those at the Fermi level are averaged over about 0.1 eV, so beside a steep edge they take in its tail.", "The rest of the states lies in shells that aren't named, such as most elements' outer s, or in no orbital, as between the atoms. Most metals' empty p shells aren't projected on, so their neighbours' counts and shares take in part of that weight.", "The empty d shell of Ca is projected on for the shares, and not for the counts.", "The d shell of Ca is wide enough to take in part of the neighbours' states, so its weight at the Fermi level can be too high.", "These states are calculated without spin–orbit coupling, which would split Ir 5d."], "values": {"filled_shells": {"Rh 4d": {"electrons_per_atom": 8.5, "centre_eV": -2.86, "lower_mark_eV": -5.0, "upper_mark_eV": -1.4}, "Ir 5d": {"electrons_per_atom": 8.2, "centre_eV": -3.09, "lower_mark_eV": -5.4, "upper_mark_eV": -1.4}, "Ge 4s": {"electrons_per_atom": 1.5, "centre_eV": -9.49, "lower_mark_eV": -11.2, "upper_mark_eV": -4.0}, "Ge 4p": {"electrons_per_atom": 2.9, "centre_eV": -4.06, "lower_mark_eV": -6.6, "upper_mark_eV": -0.9}}, "states_at_the_fermi_level_per_eV_per_atom": 0.41, "mean_states_per_eV_per_atom_in_ranges_from_the_fermi_level": {"−1.5 to 0 eV": 0.42, "−0.3 to 0 eV": 0.4, "0 to 0.3 eV": 0.47, "0 to 1.5 eV": 0.46}, "shares_at_the_fermi_level_percent": {"Ge 4p": 34, "Ir 5d": 33, "Ca 3d": 15, "Rh 4d": 7, "Ge 4s": 4, "the rest": 8}, "states_at_the_fermi_level_per_eV_per_atom_of_its_element": {"Ca 3d": 0.31, "Rh 4d": 0.28, "Ir 5d": 0.45, "Ge 4s": 0.043, "Ge 4p": 0.35}}, "structure": {"cell": {"a": 4.21, "c": 10.124}, "sites": [["Ca", "2g", 0, 0.5, 0.2494], ["Rh", "1a", 0, 0, 0], ["Ir", "1b", 0.5, 0.5, 0], ["Ir", "2g", 0, 0.5, 0.6294], ["Ge", "1c", 0.5, 0.5, 0.5], ["Ge", "1d", 0, 0, 0.5], ["Ge", "2g", 0, 0.5, 0.8724]], "relaxed_in": "r²SCAN", "starting_structure": "a calculated one from the Alexandria database"}, "ground_state": {"method": "r²SCAN", "program": "our DFT code", "energy_above_hull_meV_per_atom": 44, "magnetic_order": "none"}, "notes_on_the_results": {"notes": ["Within 1.5 eV of the Fermi level the density of states, per eV and atom and averaged over about 0.1 eV, is highest (0.56) at the lower end of that range. Within 1.5 eV of the Fermi level it is lowest (0.37) at −0.35 eV."]}, "run_times": {"this_property": ["Our DFT code, r²SCAN single point with density of states, 2 runs (10 atoms, 324 k-points, 1,792-point k-mesh for the density of states): 26 to 32 s each on 16 vCPUs (AMD EPYC).", "Of these, the runs added for the analysis of the shells (methods run: r²SCAN) used 8.5 vCPU-minutes.", "Of these, the runs added for the analysis of the Fermi level (methods run: r²SCAN) used 6.9 vCPU-minutes.", "A calculation may also rest on runs that weren't added for it."]}}